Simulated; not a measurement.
{"formula": "Rb2Si4O9", "space_group": "P6_3/m", "property": "elastic stiffness", "method": {"name": "r²SCAN, from the stresses under strains of about 1% with the atoms relaxed, at 0 K", "program": "dft", "known_error": "In our tests of r²SCAN on semiconductors and insulators without moments, the bulk modulus was typically 6% from the measured one (167 crystals), and the shear modulus 4%, mostly too high (57)."}, "notes": ["The constants are the independent ones, in Voigt's notation, with x along a and y in the plane of a and b.", "The first three moduli are a polycrystal's, as Hill's means of Reuss's and Voigt's bounds, and they give the sound speeds and the Debye temperature. The hydrostatic bulk modulus is a single crystal's, in the limit of zero pressure. The minimum conductivity is Cahill's estimate of what vibrations alone would carry in the same solid fully disordered, at high temperature, and isn't the crystal's.", "An elastically stable crystal can still have unstable vibrations.", "The remaining notes are on the crystal's structure and ground state.", "The gap in r²SCAN is typically 20 to 30% too narrow, by our tests."], "caution": "The crystal's structure or ground state is in some doubt; see the notes after the results.", "structure": {"cell": {"a": 6.741, "c": 9.555}, "sites": [["Rb", "4f", "1/3", "2/3", 0.0591], ["Si", "2b", 0, 0, 0], ["Si", "6h", 0.3671, 0.1406, 0.25], ["O", "6h", 0.5009, 0.4232, 0.25], ["O", "12i", 0.0376, 0.8038, 0.6065]], "relaxed_in": "r²SCAN", "starting_structure": "a calculated one from the Materials Cloud three-dimensional crystals database, as copied in the data set Massive Atomic Diversity"}, "values": {"bulk_modulus_GPa": 101, "shear_modulus_GPa": 71.3, "young_modulus_GPa": 173, "poisson_ratio": 0.21, "elastically_stable": true, "elastic_constants_GPa": {"C11": 185, "C12": 29.1, "C13": 57.9, "C33": 279, "C44": 58.9}, "density_g_per_cm3": 3.77, "hydrostatic_bulk_modulus_GPa": 98.1, "bulk_modulus_bounds_GPa": [98.1, 104], "shear_modulus_bounds_GPa": [69.9, 72.7], "universal_anisotropy_index": 0.26, "bulk_over_shear_modulus": 1.42, "young_moduli_along_x_y_z_GPa": [171, 171, 248], "linear_compressibilities_along_x_y_z_per_TPa": [4.18, 4.18, 1.85], "longitudinal_sound_speed_km_per_s": 7.21, "transverse_sound_speed_km_per_s": 4.35, "mean_sound_speed_km_per_s": 4.81, "debye_temperature_K": 616, "minimum_lattice_thermal_conductivity_W_per_m_K": 1.6}, "measured": ["Measured on Rb2Si4O9 (amorphous): density 2.862 g/cm³.", "Measured on Rb2Si4O9 (amorphous): shear modulus 18.2 GPa."], "ground_state": {"method": "r²SCAN", "program": "dft", "energy_above_hull_meV_per_atom": 6, "magnetic_order": "none"}, "notes_on_the_results": {"notes": ["The remaining notes are on the crystal's structure and ground state.", "The crystal lies 6 meV per atom above another structure of this formula, one built by analogy with a form of K₂Si₄O₉, in space group P-1."]}, "run_times": {"this_property": ["r²SCAN relaxation in a fixed cell for the elastic constants, 5 runs (30 atoms, 75 k-points): from 9 s (3 steps) to 28 s (5 steps) on 16 vCPUs (AMD EPYC), summing to 91 s."]}}